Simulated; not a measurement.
{"formula": "SrCaMgP2", "space_group": "Cmc2_1", "property": "Seebeck coefficient against doping and temperature", "of": {"carriers": "holes"}, "method": {"name": "Boltzmann equation at a constant relaxation time, on HSE06's bands with spin–orbit coupling, as our own script fitted them to its levels and r²SCAN's", "program": "The DFT code and BoltzTraP2 26.3.1", "known_error": "In our only tests with gaps over 1 eV in r²SCAN, on three oxides and TiCoSb, whose gaps reach 2.2 eV, it fell short of all 14 measured coefficients, typically by a third. Our checks add no k-points between the lines that a note describes, so a value can occasionally be off by several times what they show, above all where many bands cross near an edge, as in a supercell."}, "notes": ["Each mass is that of one parabolic band with as many holes and the same conductivity or Seebeck coefficient.", "The values without an axis are for grains of all orientations side by side.", "While one sign of carrier conducts, the coefficient depends on how the relaxation time changes with energy, and not on its length. The second set of values has scattering in proportion to the density of states, which in doped crystals missed measurements by more, nearly always falling short, and sometimes had the wrong sign.", "Doping only moves the Fermi level in the static crystal's bands, which is crude at 10²¹ per cm³. Phonon drag and polarons are left out, and whether the crystal can be so doped or so heated isn't calculated.", "The remaining notes are on the crystal's structure and ground state.", "The gap in r²SCAN+rVV10 is typically 20 to 30% too narrow, by our tests."], "structure": {"cell": {"a": 4.263, "b": 16.576, "c": 6.967}, "sites": [["Sr", "4a", 0, 0.2002, 0], ["Ca", "4a", 0, 0.0303, 0.3127], ["Mg", "4a", 0, 0.4048, 0.1521], ["P", "4a", 0, 0.1683, 0.5574], ["P", "4a", 0, 0.4431, 0.5201]], "relaxed_in": "r²SCAN+rVV10", "starting_structure": "a calculated one from the Open Quantum Materials Database"}, "values": {"net_doping_per_cm3": [1e+18, 1e+19, 1e+20, 1e+21], "seebeck_coefficient_microvolt_per_K": {"300 K": [442, 249, 96, 42], "600 K": [548, 352, 176, 80], "900 K": [623, 426, 241, 111]}, "seebeck_coefficient_with_scattering_by_density_of_states_microvolt_per_K": {"300 K": [387, 195, 48, 8], "600 K": [477, 280, 102, 13], "900 K": [536, 338, 151, 28]}, "seebeck_coefficient_by_axis_microvolt_per_K": {"a": {"300 K": [466, 273, 116, 57], "600 K": [585, 389, 210, 106], "900 K": [670, 473, 286, 145]}, "b": {"300 K": [439, 246, 88, 71], "600 K": [538, 342, 164, 116], "900 K": [624, 427, 246, 149]}, "c": {"300 K": [438, 245, 92, 30], "600 K": [541, 345, 168, 58], "900 K": [609, 411, 225, 82]}}, "conductivity_over_relaxation_time_1e18_per_ohm_m_s": {"300 K": [0.052, 0.51, 4.2, 24], "600 K": [0.042, 0.41, 3.7, 24], "900 K": [0.034, 0.34, 3.2, 23]}, "conductivity_over_relaxation_time_by_axis_1e18_per_ohm_m_s": {"a": {"300 K": [0.02, 0.2, 2.1, 20], "600 K": [0.021, 0.21, 2.1, 20], "900 K": [0.021, 0.21, 2.1, 20]}, "b": {"300 K": [0.025, 0.24, 1.9, 8.4], "600 K": [0.019, 0.19, 1.6, 9.9], "900 K": [0.015, 0.15, 1.4, 11]}, "c": {"300 K": [0.11, 1.1, 8.7, 45], "600 K": [0.086, 0.85, 7.5, 42], "900 K": [0.068, 0.67, 6.1, 38]}}, "undoped_seebeck_coefficient_microvolt_per_K": {"900 K": -360}, "undoped_seebeck_coefficient_with_scattering_by_density_of_states_microvolt_per_K": {"900 K": -695}, "undoped_seebeck_coefficient_by_axis_microvolt_per_K": {"a": {"900 K": -846}, "b": {"900 K": -340}, "c": {"900 K": 414}}, "undoped_conductivity_over_relaxation_time_1e18_per_ohm_m_s": {"900 K": 9e-05}, "undoped_conductivity_over_relaxation_time_by_axis_1e18_per_ohm_m_s": {"a": {"900 K": 0.00014}, "b": {"900 K": 3.8e-05}, "c": {"900 K": 8.9e-05}}, "undoped_carriers_of_each_sign_per_cm3": {"900 K": 870000000000000.0}, "fermi_level_below_the_valence_band_top_eV": {"300 K": [-0.07, -0.01, 0.1, 0.32], "600 K": [-0.2, -0.08, 0.06, 0.31], "900 K": [-0.37, -0.19, 0.01, 0.28]}, "conductivity_mass_in_electron_masses": {"300 K": [0.54, 0.55, 0.66, 1.2], "600 K": [0.67, 0.68, 0.76, 1.2], "900 K": [0.82, 0.83, 0.88, 1.2]}, "seebeck_mass_in_electron_masses": {"300 K": [0.67, 0.67, 0.74, 1.4], "600 K": [0.76, 0.77, 0.83, 1.4], "900 K": [0.91, 0.92, 0.97, 1.4]}, "highest_power_factor_over_relaxation_time_1e10_W_per_m_K2_s": {"300 K": 4.3, "600 K": 15, "900 K": 28}, "doping_at_that_power_factor_per_cm3": {"300 K": 1e+21, "600 K": 1e+21, "900 K": 1e+21}, "seebeck_coefficient_at_that_power_factor_microvolt_per_K": {"300 K": 42, "600 K": 80, "900 K": 111}, "with_a_coefficient_of_at_least_100_microvolt_per_K": {"highest_power_factor_over_relaxation_time_1e10_W_per_m_K2_s": {"300 K": 4.1, "600 K": 13}, "doping_at_that_power_factor_per_cm3": {"300 K": 5e+19, "600 K": 5e+20}, "seebeck_coefficient_at_that_power_factor_microvolt_per_K": {"300 K": 135, "600 K": 100}}, "gap_of_these_bands_eV": 1.76}, "ground_state": {"method": "r²SCAN+rVV10", "program": "dft", "energy_above_hull_meV_per_atom": 0, "magnetic_order": "none"}, "notes_on_the_results": {"notes": ["The bands are r²SCAN's, corrected by a fit to HSE06's own levels at 42 k-points. Near the edges the fit misses a point that is left out of it by about 2 meV, on average.", "The bands have a gap of 1.76 eV, against a gap of 1.44 eV in r²SCAN with spin–orbit coupling.", "Within 0.3 eV of their top, the valence bands have maxima at Γ (one valley), at Γ (one valley, 0.23 eV lower) and at Γ (one valley, 0.29 eV lower).", "The sums count the calculated bands' states within 1.2 eV of the band edges, with BoltzTraP2's limit on the Fermi function's argument (fd._FD_XMAX) set to 60. For the second set, our script finds the mean squared velocity at each energy in bins of 0.005 meV, on up to eight randomly shifted k-meshes.", "BoltzTraP2 interpolated the bands from 342 k-points that symmetry leaves distinct, and misses further points near the edges by about 1 meV. The crystal's lattice planes lie up to 8.3 Å apart, so each k-point near a band edge was put on a line of 12 across the zone, at right angles to those planes. As a check, the sums were repeated with lines of half as many, and with a Fourier series that is smoother from one line to the next, each time with other random shifts. That changes the given tables of Seebeck coefficients and conductivities by 1% or less, with a coefficient's size taken as at least 86 μV/K and at most 500.", "The undoped values hang on the gap, and the coefficient above all on the assumption that electrons and holes have the same relaxation time. At 900 K they hold only for a perfect crystal, since a real one's defects can outnumber so few carriers. At 300 and 600 K so few carriers cross the gap that they aren't given.", "The highest power factor is sought among the dopings of 10¹⁷ to 10²¹ per cm³ that give the coefficient the carriers' own sign, and leave the Fermi level within 0.5 eV of the gap. At 300, 600 and 900 K it is still rising at one of those limits. At 300 and 600 K its coefficient is under 100 μV/K in size, so the carriers' own conduction of heat would leave a poor thermoelectric."]}, "run_times": {"this_property": ["r²SCAN single point, 2 runs (10 atoms): 13 s (48 k-points) and 24 s (162 k-points) on 4 vCPUs (AMD EPYC).", "r²SCAN single point with band energies, 3 runs (10 atoms, 48 k-points): from 13 s (bands at 8 k-points) to 26 s (bands at 67 k-points) on 4 vCPUs (AMD EPYC), summing to 52 s.", "r²SCAN+SOC single point with band energies, 5 runs (10 atoms, 48 k-points): from 10 s (bands at 12 k-points) to 33 s (bands at 86 k-points) on 16 vCPUs (AMD EPYC), summing to 1.8 min.", "Gaussian-process model of a hybrid's correction to the bands, 3 runs: 1 to 2 s each on 4 vCPUs (Intel Xeon), summing to 5 s.", "HSE06+SOC single point with band energies, 2 runs (10 atoms, 36 k-points, light settings): 1.7 min (bands at 12 k-points) and 2.4 min (bands at 18 k-points) on 16 vCPUs (AMD EPYC).", "r²SCAN+SOC single point with band energies (10 atoms, 48 k-points, bands at 169 k-points): 2.2 min on 16 vCPUs (Intel Xeon).", "BoltzTraP2, band interpolation and Boltzmann transport, 3 runs (10 atoms, 18 bands): from 17 s to 38 s (both of those: 342 irreducible k-points) on 4 vCPUs (Intel Xeon), summing to 75 s.", "BoltzTraP2, band interpolation and search for valleys (10 atoms, 18 bands, 179 irreducible k-points): 3 s on 4 vCPUs (Intel Xeon).", "Together these used 2.4 vCPU-hours."]}}